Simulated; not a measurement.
{"formula": "SrHfO3", "space_group": "Pnma", "property": "each d shell's own U and V, and the gap and moments with them", "method": {"name": "linear response for U and V, starting from the crystal as relaxed in r²SCAN", "program": "dft", "settings": {"element": "Hf"}, "run_in": "PBEsol+U+V", "as_run": ["The DFT code calculated U and V by linear response in PBEsol, without spin and with no atom moved, and repeated that until they were self-consistent."], "by_quantity": ["band gap: PBEsol with its own U and V"], "in_general": "U, the repulsion within a d shell, and V, that with the ligands' p shells, come from their occupations' response to shifted levels, self-consistently in PBEsol, on the ground state's structure and magnetic order. A U belongs to its functional and orbitals, here the 2+ ions'. Gaps missed measured ones by 0.7 eV on average. A 3d oxide's valence top can be falsely O p, as in LiCoO₂. The DFT code calculates the states, their responses and each U and V. Our own scripts take means, gaps and orbitals' shares from its outputs, and the middle of any V that it gives only as a range.", "caveats": ["U and V are calculated, but the orbitals on which they act were chosen here partly for giving gaps nearer to some measured ones, perhaps including this crystal's."]}, "notes": ["The DFT code calculated U and V by linear response in PBEsol, without spin and with no atom moved, and repeated that until they were self-consistent."], "values": {"mean_U_by_linear_response_in_eV": 3.14, "mean_V_to_the_ligands_by_linear_response_in_eV": 1.09, "band_gap_by_PBEsol+U+V_in_eV": 4.92, "largest_moment_of_an_atom_by_PBEsol+U+V_in_μB": 0, "d_share_of_the_valence-band_top_by_PBEsol+U+V_in_%": 1}, "structure": {"cell": {"a": 5.798, "b": 8.164, "c": 5.768}, "sites": [["Sr", "4c", 0.0264, 0.25, 0.4943], ["Hf", "4a", 0, 0, 0], ["O", "4c", 0.4849, 0.25, 0.5694], ["O", "8d", 0.2176, 0.5365, 0.7175]], "relaxed_in": "r²SCAN", "starting_structure": "a calculated one from the Materials Project"}, "notes_on_the_results": {"notes": ["U: Hf 3.14 eV. V: Hf–O 1.09 eV at 2.08 Å.", "Raising the d levels of one Hf atom drives electrons out of its shell at 0.258 per eV with the potential held, and at 0.154 once the other electrons have responded. U is roughly the difference of those two rates' reciprocals.", "Occupations of the natural d orbitals, out of 1: Hf, 2.05 electrons, 0.27 × 2, 0.16 × 3 of each spin.", "Band gap: U and V give 4.92 eV, the same U alone gives 4.77 eV, and plain PBEsol gives 4.12 eV.", "Within 0.3 eV of the k-mesh's band edges, the valence band is 96% O p, and the conduction band 83% Hf d and 16% other orbitals. Here d is counted on the 2+ ions' orbitals, and the other orbitals are all the rest, such as s bands and the other cations' empty shells."]}, "run_times": {"this_calculation": ["PBEsol+U+V self-consistent Hubbard parameters by DFPT with ground states and bands (20 atoms, 2×2×2 k-mesh, 2-point q-mesh): 2.8 min on 16 vCPUs (AMD EPYC)."]}}